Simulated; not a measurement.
{"material": "LaScO₃/La₀.₅Bi₀.₅GaO₃ on KNbO₃(001)", "family": "junctions of perovskite oxides", "design": {"substrate": "KNbO3", "face": "001", "first": "LaScO3", "second": "La0.5Bi0.5GaO3"}, "junction": "LaScO₃/La₀.₅Bi₀.₅GaO₃ on KNbO₃(001)", "structure": "perovskite", "substrate": "KNbO₃", "face": "(001)", "method": {"program": "dft", "version": "0.2.0 for most permittivities and relaxations of superlattices", "settings": "PAW at 520 eV. Each layer is relaxed in r²SCAN as a strained bulk crystal. Its band edges are those of a dielectric-dependent hybrid, which is PBE0 with its share of exact exchange set once to the inverse of the layer's electronic permittivity in r²SCAN. r²SCAN adds the shifts from a finer k-mesh and from spin–orbit coupling. The potentials at the atoms of an r²SCAN superlattice line up the two layers, whose middles are held while the interfaces relax, and the barriers are the mean of its two interfaces'."}, "check_against_measurements": {"summary": "The barrier for holes was compared with five measured junctions (Schafranek et al., 2011; Treske et al., 2015; Baniecki et al., 2017; Kim et al., 2019; Hoffmann et al., 2026), which are too few for a verdict. Two of the five are photoemission values that their authors think 0.3 and 0.4 eV too small, and two more junctions were left out since laboratories disagree. Its mean error was 0.58 eV in a value, more than the measured values' mean size of 0.34 eV, and 0.43 eV in a change between two junctions, which beats predicting no change (0.73 eV) only through one of the five. Two barriers calculated as 1.1 eV were measured as 0.16 and 0.30 eV, and one calculated as −0.54 eV as 0.15 eV. HSE06, which hadn't been chosen beforehand, did better on the same five, with 0.37 eV in a value and 0.16 eV in a change. The barrier for electrons did worse than predicting no change, with a mean error of 1.2 eV on six junctions, whose values were derived from valence offsets and gaps, or from tunnelling fits that their authors call underestimates (Kim et al., 2017 and 2019; Cho et al., 2021). Alloys and the gaps are unchecked.", "properties": {"barrier for holes": {"bar": "missed, with too few cases, an error in a change of 0.43 eV, against a bar of 0.35 and 0.73 for predicting no change, and an error in a value of 0.58 eV, against a bar of 0.17", "least_change_taken_as_resolved": "0.75 eV"}}, "failed": {"barrier for electrons": "an error in a change of 0.83 eV, against a bar of 0.13 and 0.27 for predicting no change"}}, "warnings": "An alloy is one small ordered cell, the interfaces are undoped, and the atoms don't vibrate. Whether a layer could be grown, or would relax its strain, separate or take another structure, is untested. Each bulk layer keeps a centre of inversion, so a ferroelectric is calculated unpolarised. The superlattice's free planes can polarise. In five junctions with a titanate, barring their moves in the plane changed the r²SCAN line-up by up to 0.05 eV. Relaxed in the DFT code's r²SCAN, eleven alloys' lattice constants lay from 0.1% below to 0.8% above the interpolated ones, so an alloy's strains can be out by that much. Two B cations in equal amounts are in rock-salt order, whose gap may be far from a random alloy's. The layers share an AO plane at one interface and a BO₂ plane at the other, and the barriers are the mean of the two. Those planes leave no charge even where the cations' valences differ, so any electron gas is left out.", "definitions": "The barrier for electrons is the second layer's conduction edge less the first's, and that for holes is the first's valence edge less the second's. Of the four methods, the last is the result, and the only one that the check against measurements speaks of. The substrate only sets the lattice in the plane. Strain is positive under tension, against a lattice that in an alloy is interpolated linearly between calculated ones.", "barriers_from_the_first_layer_into_the_second_eV": {"r²SCAN": {"electrons": -0.305, "holes": -0.36}, "HSE06": {"electrons": -0.65, "holes": -0.502}, "dielectric-dependent hybrid": {"electrons": -0.763, "holes": -0.63}, "that hybrid with spin–orbit coupling": {"electrons": -1.462, "holes": -0.618}}, "calculated_alignment": "straddling (type I)", "layers": [{"material": "LaScO₃", "is_an_ordered_model_of_an_alloy": false, "strains_along_the_cell_vectors_in_the_plane_percent": [-1.41, -1.41], "principal_strains_in_the_plane_percent": [-1.41, -1.41], "strain_along_the_growth_percent": 1.09, "mean_bonds_A": {"Sc–O": 2.091}, "mean_B_O_B_angles_degrees": {"in the plane": 148.7, "across the plane": 149.5}, "electronic_permittivity_r2scan": 4.65, "share_of_exact_exchange": 0.215, "orbitals_of_the_edges_r2scan": {"valence": {"O 2p": 0.959, "La 5p": 0.011, "La 5d": 0.019, "La 4f": 0.006}, "conduction": {"O 2p": 0.025, "Sc 3d": 0.631, "La 5d": 0.106, "La 4f": 0.237}}, "gap_eV": {"r²SCAN": 4.476, "HSE06": 5.811, "dielectric-dependent hybrid": 6.198, "that hybrid with spin–orbit coupling": 6.197}, "structure_before_relaxing_A": {"symbols": ["O", "O", "O", "O", "O", "O", "O", "O", "O", "O", "O", "O", "Sc", "Sc", "Sc", "Sc", "La", "La", "La", "La"], "cell": [[5.652, 0.0, 0.0], [0.0, 5.652, 0.0], [0.0, 0.0, 8.176511]], "positions": [[1.2717, 1.5543, -0.20443], [4.0977, 1.2717, 0.20443], [1.5543, 4.3803, -0.20443], [4.3803, 4.0977, 0.20443], [0.282576, 0.0, 2.044128], [2.543424, 2.826, 2.044128], [1.2717, 1.5543, 4.292686], [4.0977, 1.2717, 3.883826], [1.5543, 4.3803, 4.292686], [4.3803, 4.0977, 3.883826], [-0.282576, 0.0, 6.132384], [3.108576, 2.826, 6.132384], [0.0, 0.0, 0.0], [2.826, 2.826, 0.0], [0.0, 0.0, 4.088256], [2.826, 2.826, 4.088256], [2.826, 0.0, 2.044128], [0.0, 2.826, 2.044128], [2.826, 0.0, 6.132384], [0.0, 2.826, 6.132384]]}, "structure_after_relaxing_A": {"symbols": ["O", "O", "O", "O", "O", "O", "O", "O", "O", "O", "O", "O", "Sc", "Sc", "Sc", "Sc", "La", "La", "La", "La"], "cell": [[5.652, 0.0, 0.0], [0.0, 5.652, 0.0], [0.0, 0.0, 8.195259]], "positions": [[1.158103, 1.67205, 7.769536], [3.984103, 1.15395, 0.425723], [1.667897, 4.49805, 7.769536], [4.493897, 3.97995, 0.425723], [0.537649, 0.154077, 2.048815], [2.288351, 2.980077, 2.048815], [1.158103, 1.67205, 4.523353], [3.984103, 1.15395, 3.671907], [1.667897, 4.49805, 4.523353], [4.493897, 3.97995, 3.671907], [5.114351, -0.154077, 6.146444], [3.363649, 2.671923, 6.146444], [-0.0, 0.0, -0.0], [2.826, 2.826, -0.0], [0.0, 0.0, 4.09763], [2.826, 2.826, 4.09763], [2.88535, -0.21777, 2.048815], [-0.05935, 2.60823, 2.048815], [2.76665, 0.21777, 6.146444], [0.05935, 3.04377, 6.146444]]}}, {"material": "La₀.₅Bi₀.₅GaO₃", "is_an_ordered_model_of_an_alloy": true, "strains_along_the_cell_vectors_in_the_plane_percent": [2.82, 2.82], "principal_strains_in_the_plane_percent": [2.82, 2.82], "strain_along_the_growth_percent": -2.39, "mean_bonds_A": {"Ga–O": 2.014}, "mean_B_O_B_angles_degrees": {"in the plane": 156.1, "across the plane": 151.9}, "electronic_permittivity_r2scan": 5.38, "share_of_exact_exchange": 0.186, "orbitals_of_the_edges_r2scan": {"valence": {"O 2p": 0.851, "La 4f": 0.006, "Bi 6s": 0.124}, "conduction": {"O 2s": 0.172, "O 2p": 0.169, "Ga 4s": 0.559, "La 6s": 0.033, "La 5d": 0.012, "La 4f": 0.01, "Bi 6s": 0.031, "Bi 6p": 0.01}}, "gap_eV": {"r²SCAN": 3.81, "HSE06": 4.66, "dielectric-dependent hybrid": 4.804, "that hybrid with spin–orbit coupling": 4.118}, "structure_before_relaxing_A": {"symbols": ["O", "O", "O", "O", "O", "O", "O", "O", "O", "O", "O", "O", "Ga", "Ga", "Ga", "Ga", "La", "Bi", "La", "Bi"], "cell": [[5.652, 0.0, 0.0], [0.0, 5.652, 0.0], [0.0, 0.0, 7.645373]], "positions": [[1.2717, 1.5543, -0.191133], [4.0977, 1.2717, 0.191133], [1.5543, 4.3803, -0.191133], [4.3803, 4.0977, 0.191133], [0.282602, 0.0, 1.911343], [2.543398, 2.826, 1.911343], [1.2717, 1.5543, 4.013819], [4.0977, 1.2717, 3.631554], [1.5543, 4.3803, 4.013819], [4.3803, 4.0977, 3.631554], [-0.282602, 0.0, 5.73403], [3.108602, 2.826, 5.73403], [0.0, 0.0, 0.0], [2.826, 2.826, 0.0], [0.0, 0.0, 3.822687], [2.826, 2.826, 3.822687], [2.826, 0.0, 1.911343], [0.0, 2.826, 1.911343], [2.826, 0.0, 5.73403], [0.0, 2.826, 5.73403]]}, "structure_after_relaxing_A": {"symbols": ["O", "O", "O", "O", "O", "O", "O", "O", "O", "O", "O", "O", "Ga", "Ga", "Ga", "Ga", "La", "Bi", "La", "Bi"], "cell": [[5.652, 0.0, 0.0], [0.0, 5.652, 0.0], [0.0, 0.0, 7.587892]], "positions": [[1.213494, 1.616241, 7.265655], [4.04047, 1.209884, 0.305524], [1.61153, 4.442116, 7.282367], [4.438506, 4.035759, 0.322237], [0.426697, 0.172936, 1.896973], [2.344874, 2.912198, 1.896973], [1.213494, 1.616241, 4.116182], [4.04047, 1.209884, 3.488421], [1.61153, 4.442116, 4.09947], [4.438506, 4.035759, 3.471709], [5.225303, -0.172936, 5.690919], [3.307126, 2.739802, 5.690919], [0.0, -0.0, 0.0], [2.826, 2.826, 0.0], [0.0, -0.0, 3.793946], [2.826, 2.826, 3.793946], [2.861019, -0.212848, 1.896973], [-0.037115, 2.540327, 1.896973], [2.790981, 0.212848, 5.690919], [0.037115, 3.111673, 5.690919]]}}], "superlattice": {"thicknesses_A": {"La₀.₅Bi₀.₅GaO₃": 20.9, "LaScO₃": 26.6}, "atoms_held": [1, 3, 6, 8, 11, 14, 17, 20, 23, 26, 29, 31, 34, 36, 39, 42, 45, 48, 51, 53, 56, 59, 63, 66, 70, 73, 76, 79, 82, 85, 89, 92, 95, 98, 102, 105, 108, 111, 115, 118], "structure_before_relaxing_A": {"symbols": ["O", "O", "O", "O", "O", "O", "O", "O", "O", "O", "O", "O", "O", "O", "O", "O", "O", "O", "O", "O", "O", "O", "O", "O", "O", "O", "O", "O", "O", "O", "O", "O", "O", "Ga", "Ga", "Ga", "Ga", "Ga", "Ga", "Ga", "Ga", "Ga", "Ga", "Ga", "La", "La", "La", "Bi", "Bi", "Bi", "La", "La", "Bi", "Bi", "Bi", "O", "O", "O", "O", "O", "O", "O", "O", "O", "O", "O", "O", "O", "O", "O", "O", "O", "O", "O", "O", "O", "O", "O", "O", "O", "O", "O", "O", "O", "O", "O", "O", "O", "O", "O", "O", "O", "O", "O", "Sc", "Sc", "Sc", "Sc", "Sc", "Sc", "Sc", "Sc", "Sc", "Sc", "Sc", "Sc", "Sc", "La", "La", "La", "La", "La", "La", "La", "La", "La", "La", "La", "La", "La"], "cell": [[5.652, 0.0, 0.0], [0.0, 5.652, 0.0], [0.0, 0.0, 47.501295]], "positions": [[1.213494, 1.616241, 47.179058], [1.213494, 1.616241, 7.265655], [1.213494, 1.616241, 14.853547], [4.04047, 1.209884, 7.893416], [4.04047, 1.209884, 15.481308], [1.61153, 4.442116, 47.19577], [1.61153, 4.442116, 7.282367], [1.61153, 4.442116, 14.870259], [4.438506, 4.035759, 7.910129], [4.438506, 4.035759, 15.498021], [0.426697, 0.172936, 1.896973], [0.426697, 0.172936, 9.484865], [0.426697, 0.172936, 17.072757], [2.344874, 2.912198, 1.896973], [2.344874, 2.912198, 9.484865], [2.344874, 2.912198, 17.072757], [1.213494, 1.616241, 4.116182], [1.213494, 1.616241, 11.704074], [1.213494, 1.616241, 19.291966], [4.04047, 1.209884, 3.488421], [4.04047, 1.209884, 11.076313], [4.04047, 1.209884, 18.664205], [1.61153, 4.442116, 4.09947], [1.61153, 4.442116, 11.687362], [1.61153, 4.442116, 19.275254], [4.438506, 4.035759, 3.471709], [4.438506, 4.035759, 11.059601], [4.438506, 4.035759, 18.647493], [5.225303, 5.479064, 5.690919], [5.225303, 5.479064, 13.278811], [3.307126, 2.739802, 5.690919], [3.307126, 2.739802, 13.278811], [3.307126, 2.739802, 20.866703], [-0.0, -0.0, 0.0], [-0.0, -0.0, 7.587892], [-0.0, -0.0, 15.175784], [2.826, 2.826, 7.587892], [2.826, 2.826, 15.175784], [-0.0, -0.0, 3.793946], [-0.0, -0.0, 11.381838], [-0.0, -0.0, 18.96973], [2.826, 2.826, 3.793946], [2.826, 2.826, 11.381838], [2.826, 2.826, 18.96973], [2.861019, 5.439152, 1.896973], [2.861019, 5.439152, 9.484865], [2.861019, 5.439152, 17.072757], [5.614885, 2.540327, 1.896973], [5.614885, 2.540327, 9.484865], [5.614885, 2.540327, 17.072757], [2.790981, 0.212848, 5.690919], [2.790981, 0.212848, 13.278811], [0.037115, 3.111673, 5.690919], [0.037115, 3.111673, 13.278811], [0.037115, 3.111673, 20.866703], [1.158103, 1.67205, 22.489795], [1.158103, 1.67205, 30.685054], [1.158103, 1.67205, 38.880313], [3.984103, 1.15395, 23.341241], [3.984103, 1.15395, 31.5365], [3.984103, 1.15395, 39.731759], [3.984103, 1.15395, 0.425723], [1.667897, 4.49805, 22.489795], [1.667897, 4.49805, 30.685054], [1.667897, 4.49805, 38.880313], [4.493897, 3.97995, 23.341241], [4.493897, 3.97995, 31.5365], [4.493897, 3.97995, 39.731759], [4.493897, 3.97995, 0.425723], [0.537649, 0.154077, 24.964333], [0.537649, 0.154077, 33.159592], [0.537649, 0.154077, 41.354851], [2.288351, 2.980077, 24.964333], [2.288351, 2.980077, 33.159592], [2.288351, 2.980077, 41.354851], [1.158103, 1.67205, 27.438871], [1.158103, 1.67205, 35.63413], [1.158103, 1.67205, 43.829389], [3.984103, 1.15395, 26.587425], [3.984103, 1.15395, 34.782684], [3.984103, 1.15395, 42.977943], [1.667897, 4.49805, 27.438871], [1.667897, 4.49805, 35.63413], [1.667897, 4.49805, 43.829389], [4.493897, 3.97995, 26.587425], [4.493897, 3.97995, 34.782684], [4.493897, 3.97995, 42.977943], [5.114351, 5.497923, 20.866703], [5.114351, 5.497923, 29.061962], [5.114351, 5.497923, 37.257221], [5.114351, 5.497923, 45.45248], [3.363649, 2.671923, 29.061962], [3.363649, 2.671923, 37.257221], [3.363649, 2.671923, 45.45248], [-0.0, -0.0, 22.915518], [-0.0, -0.0, 31.110777], [-0.0, -0.0, 39.306036], [2.826, 2.826, 22.915518], [2.826, 2.826, 31.110777], [2.826, 2.826, 39.306036], [2.826, 2.826, -0.0], [-0.0, -0.0, 27.013148], [-0.0, -0.0, 35.208407], [-0.0, -0.0, 43.403666], [2.826, 2.826, 27.013148], [2.826, 2.826, 35.208407], [2.826, 2.826, 43.403666], [2.88535, 5.43423, 24.964333], [2.88535, 5.43423, 33.159592], [2.88535, 5.43423, 41.354851], [5.59265, 2.60823, 24.964333], [5.59265, 2.60823, 33.159592], [5.59265, 2.60823, 41.354851], [2.76665, 0.21777, 20.866703], [2.76665, 0.21777, 29.061962], [2.76665, 0.21777, 37.257221], [2.76665, 0.21777, 45.45248], [0.05935, 3.04377, 29.061962], [0.05935, 3.04377, 37.257221], [0.05935, 3.04377, 45.45248]]}, "structure_after_relaxing_A": {"symbols": ["O", "O", "O", "O", "O", "O", "O", "O", "O", "O", "O", "O", "O", "O", "O", "O", "O", "O", "O", "O", "O", "O", "O", "O", "O", "O", "O", "O", "O", "O", "O", "O", "O", "Ga", "Ga", "Ga", "Ga", "Ga", "Ga", "Ga", "Ga", "Ga", "Ga", "Ga", "La", "La", "La", "Bi", "Bi", "Bi", "La", "La", "Bi", "Bi", "Bi", "O", "O", "O", "O", "O", "O", "O", "O", "O", "O", "O", "O", "O", "O", "O", "O", "O", "O", "O", "O", "O", "O", "O", "O", "O", "O", "O", "O", "O", "O", "O", "O", "O", "O", "O", "O", "O", "O", "O", "Sc", "Sc", "Sc", "Sc", "Sc", "Sc", "Sc", "Sc", "Sc", "Sc", "Sc", "Sc", "Sc", "La", "La", "La", "La", "La", "La", "La", "La", "La", "La", "La", "La", "La"], "cell": [[5.652, 0.0, 0.0], [0.0, 5.652, 0.0], [0.0, 0.0, 47.501295]], "positions": [[1.206347, 1.543463, 47.057487], [1.213494, 1.616241, 7.265655], [1.227721, 1.595918, 14.851115], [4.04047, 1.209884, 7.893416], [4.05844, 1.214012, 15.487894], [1.596812, 4.467748, 47.07634], [1.61153, 4.442116, 7.282367], [1.60816, 4.43053, 14.866992], [4.438506, 4.035759, 7.910129], [4.435688, 4.032984, 15.493657], [0.474175, 0.177328, 1.883583], [0.426697, 0.172936, 9.484865], [0.439444, 0.158379, 17.089965], [2.341646, 2.918987, 1.942657], [2.344874, 2.912198, 9.484865], [2.342489, 2.906195, 17.080329], [1.19644, 1.63035, 4.123831], [1.213494, 1.616241, 11.704074], [1.198825, 1.630255, 19.337523], [4.05675, 1.209588, 3.461516], [4.04047, 1.209884, 11.076313], [4.049052, 1.218733, 18.619594], [1.624387, 4.456321, 4.12335], [1.61153, 4.442116, 11.687362], [1.638382, 4.44615, 19.305015], [4.462605, 4.024728, 3.46956], [4.438506, 4.035759, 11.059601], [4.444734, 4.028058, 18.604673], [5.221922, 5.482298, 5.68817], [5.225303, 5.479064, 13.278811], [3.309564, 2.733962, 5.687785], [3.307126, 2.739802, 13.278811], [3.363866, 2.70484, 20.858779], [0.000873, -0.027029, -0.089697], [0.0, 0.0, 7.587892], [0.006781, -0.008285, 15.182455], [2.826, 2.826, 7.587892], [2.815526, 2.821958, 15.18025], [0.020547, -0.016118, 3.780965], [0.0, 0.0, 11.381838], [-0.018451, -0.040778, 18.985494], [2.814045, 2.840915, 3.803795], [2.826, 2.826, 11.381838], [2.861204, 2.832289, 18.971612], [2.885173, 5.445216, 1.859248], [2.861019, 5.439152, 9.484865], [2.853912, 5.436057, 17.073406], [5.609123, 2.504871, 1.941801], [5.614885, 2.540327, 9.484865], [5.577526, 2.528525, 17.053], [2.796172, 0.218973, 5.691691], [2.790981, 0.212848, 13.278811], [0.03759, 3.114341, 5.698563], [0.037115, 3.111673, 13.278811], [0.085386, 2.992211, 20.819153], [1.118465, 1.743055, 22.457873], [1.158103, 1.67205, 30.685054], [1.157926, 1.668162, 38.877133], [3.963085, 1.154001, 23.298926], [3.984103, 1.15395, 31.5365], [3.98289, 1.150218, 39.732729], [4.098165, 1.162186, 0.267172], [1.748682, 4.58881, 22.595124], [1.667897, 4.49805, 30.685054], [1.667801, 4.496146, 38.879903], [4.488664, 4.010853, 23.374563], [4.493897, 3.97995, 31.5365], [4.493743, 3.975559, 39.734012], [4.489526, 4.051983, 0.286115], [0.532902, 0.188204, 24.955546], [0.537649, 0.154077, 33.159592], [0.532598, 0.149814, 41.356113], [2.295868, 2.962906, 24.962187], [2.288351, 2.980077, 33.159592], [2.284881, 2.970567, 41.346805], [1.16551, 1.675896, 27.445459], [1.158103, 1.67205, 35.63413], [1.140964, 1.672002, 43.82198], [3.993044, 1.166787, 26.589537], [3.984103, 1.15395, 34.782684], [3.968875, 1.131746, 42.990886], [1.670838, 4.505005, 27.427477], [1.667897, 4.49805, 35.63413], [1.670186, 4.493735, 43.810177], [4.497253, 3.989707, 26.585438], [4.493897, 3.97995, 34.782684], [4.49084, 3.968592, 42.987854], [5.190661, 5.534367, 20.860247], [5.116251, 5.50107, 29.060158], [5.114351, 5.497923, 37.257221], [5.153891, 5.499941, 45.467449], [3.365478, 2.676767, 29.062525], [3.363649, 2.671923, 37.257221], [3.333828, 2.679172, 45.419006], [0.007122, -0.002623, 22.909419], [0.0, 0.0, 31.110777], [-0.00105, -0.002865, 39.306189], [2.832908, 2.856901, 22.922554], [2.826, 2.826, 31.110777], [2.82536, 2.822212, 39.302695], [2.841175, 2.808976, -0.070099], [0.001715, 0.010408, 27.011734], [0.0, 0.0, 35.208407], [0.001345, -0.010736, 43.40788], [2.831136, 2.831561, 27.012875], [2.826, 2.826, 35.208407], [2.812071, 2.812982, 43.38797], [2.885225, 5.444411, 24.961061], [2.88535, 5.43423, 33.159592], [2.881791, 5.426079, 41.352117], [5.595674, 2.619627, 24.961645], [5.59265, 2.60823, 33.159592], [5.588518, 2.601484, 41.360394], [2.794512, 0.221942, 20.913615], [2.766899, 0.220845, 29.060452], [2.76665, 0.21777, 37.257221], [2.771138, 0.18514, 45.430942], [0.060614, 3.047021, 29.06086], [0.05935, 3.04377, 37.257221], [0.042384, 3.017028, 45.481821]]}}, "run_times": ["r²SCAN relaxation of a strained layer in the DFT code, 4 runs (20 atoms): 39 to 131 s each on 16 vCPUs (AMD EPYC, Intel Xeon).", "r²SCAN bands and permittivity of a strained layer in the DFT code, 2 runs (20 atoms): 70 to 100 s each on 16 vCPUs (AMD EPYC, Intel Xeon).", "r²SCAN, HSE06, dielectric-dependent hybrid and spin–orbit levels of a strained layer in the DFT code, 2 runs (20 atoms): 139 to 157 s each on 16 vCPUs (AMD EPYC).", "r²SCAN relaxation of the superlattice (120 atoms): 696 s on 16 vCPUs (Intel Xeon)."]}